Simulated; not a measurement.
{"molecule": "AlH(AsH3)", "what": "The cross section and rate for the ionisation of (arsine)hydridoaluminium by electrons, with its polarisability, in the gas", "formula": "H4AlAs", "ligands": {"AsH3": "arsine"}, "about": "Each species is calculated as one molecule in vacuum, in its lowest form found. Molecules are chosen to fill series, and some have never been made.", "series": ["The ions of MH(AsH3), in the gas", "The ions of Al(AsH3)X, in the gas", "The ions of AlHL (L neutral), in the gas", "The ions of AlHₙ(AsH3), in the gas"], "method": {"structure": "The lowest form found of the neutral, a singlet, from starts that the learned potential OrbMol-v2 proposed. It was relaxed in ωB97X-D3(BJ), in PySCF.", "cross_section": "The binary-encounter-Bethe (BEB) model of Kim and Rudd (Phys. Rev. A 50, 3954), a formula with no fitted constant, on the binding and kinetic energies of Hartree–Fock orbitals from PySCF 2.15.1. Those are in def2-TZVP. The level with the largest share (96%) of the orbital that ωB97X-D3(BJ)'s ion lacks is moved to ωB97M-V's vertical ionisation energy, as is any that lies above that, and the others keep Hartree–Fock's energies, which are often too deep. The rates depend strongly on those levels, so they're rougher than the peak. It's the total over all the ions that a collision gives, but leaves out excitation followed by autoionisation. Orbitals of like energies are listed together. Atoms beyond Ne have that basis uncontracted, and SBKJC core potentials, after Huo and Kim (Chem. Phys. Lett. 319, 576). Ionisation from those cores is left out.", "on_G₀W₀'s_levels": "The same sum, on ωB97X-D3(BJ)'s orbitals in that basis, with their binding energies from PySCF's G₀W₀ (density-fitted, by analytic continuation), and with no level moved. Each estimates a band of the photoelectron spectrum, without spin–orbit coupling, though beyond about 20 eV a real band often breaks up into satellites. Levels that DFT puts deeper than 40 eV only keep DFT's energies, and are marked so. A level's make-up is Löwdin's, in the free atoms' orbitals.", "dipole_and_polarisability": "ωB97M-V without its VV10 term, in PySCF, with all electrons in x2c-TZVPPall and diffuse functions. The polarisability is the electronic part alone, from the dipole in small static fields."}, "checks_against_measurements": ["On 13 measured peak cross sections of main-group molecules (etchants, CO2 and halides of Si, Ga, Ge and Sn), BEB on Hartree–Fock's levels is off by a mean of 1.54 Å² (20.6%), and it misses the limits that were set beforehand (20% in values, 50% in their differences, and 85% of those with the right sign). Its mean signed error is -9.8%, and its largest is 3.71 Å². Its differences between related molecules are 38% off, and 10 of the 11 that are clearly not zero have the right sign. On those 13, BEB on G₀W₀'s levels is off by 22.7%, and misses the limits too. On 7 more (alcohols, oxides of nitrogen and C2H2), which are too few to judge, the two are off by 12.5% and 20.6%, or 16.1% and 19.5% with a rough value for SiMe4.", "The rates, and the cross sections away from the peak, aren't checked.", "On 240 measured photoelectron bands up to 20 eV, of 50 small closed-shell molecules with no metal (matched in order), G₀W₀ is off by a mean of 0.24 eV (1.6%) and at most 1.0 eV, which passes the limit of 3% that was set beforehand. On 58 measured first bands of closed shells, many with heavy atoms, G₀W₀ is off by a mean of 0.15 eV (1.3%) and at most 0.5 eV, which passes the limit of 3% that was set beforehand. Radicals' aren't checked.", "On 16 measured polarisabilities (of hydrides, halides, three metallocenes and OsO4), ωB97M-V is off by a mean of 0.31 Å³ (3.6%), which passes the limit of 6% that was set beforehand, as do its trends. It had no case like this one, so this counts as unchecked."], "vertical_ionisation_energy_eV": {"ωB97M-V": 7.47, "PBE0-D3(BJ)": 7.33, "r²SCAN-D4": 7.22, "B2GP-PLYP-D3(BJ)": 7.34, "CCSD(T)": 7.48}, "Hartree–Fock_orbitals_[binding_eV,kinetic_eV,electrons]": [[7.2, 8.2, 2, "moved to the ionisation energy"], [10.5, 13.5, 2], [13.9, 11.1, 2], [14.4, 14.8, 2], [14.6, 12.5, 2], [23.8, 9.7, 2]], "BEB_cross_section_Å²": {"8 eV": 0.275, "10 eV": 1.31, "12 eV": 2.42, "15 eV": 3.98, "20 eV": 6.53, "30 eV": 9.1, "50 eV": 10.2, "70 eV": 9.74, "100 eV": 8.72, "200 eV": 6.16, "500 eV": 3.31, "1000 eV": 1.93}, "its_peak": {"eV": 49, "Å²": 10.2}, "BEB_rate_coefficient_for_Maxwellian_electrons_m³_per_s": {"kT = 2 eV": {"value": 1.4e-15, "with_the_methods'_highest_and_lowest_ionisation_energies": [1.3e-15, 1.6e-15]}, "kT = 3 eV": {"value": 6.7e-15, "with_the_methods'_highest_and_lowest_ionisation_energies": [6.7e-15, 7.6e-15]}, "kT = 5 eV": {"value": 2.9e-14, "with_the_methods'_highest_and_lowest_ionisation_energies": [2.9e-14, 3.1e-14]}, "kT = 10 eV": {"value": 1e-13, "with_the_methods'_highest_and_lowest_ionisation_energies": [1e-13, 1.1e-13]}}, "on_G₀W₀'s_levels": {"G₀W₀_levels_[binding_eV,kinetic_eV,electrons,make-up]": [[7.5, 8.9, 2, "43% Al 3s, 38% Al 3p"], [10.2, 13.4, 2, "36% As 4p, 34% H 1s"], [13.2, 11.5, 2, "37% H 1s, 36% As 4p"], [13.9, 12.0, 2, "43% H 1s, 40% As 4p"], [13.9, 14.9, 2, "52% H 1s, 46% As 4p"], [21.4, 9.8, 2, "61% As 4s, 33% H 1s"]], "BEB_cross_section_Å²": {"8 eV": 0.224, "10 eV": 1.21, "12 eV": 2.37, "15 eV": 4.15, "20 eV": 6.82, "30 eV": 9.56, "50 eV": 10.6, "70 eV": 10.2, "100 eV": 9.1, "200 eV": 6.41, "500 eV": 3.44, "1000 eV": 2.01}, "its_peak": {"eV": 48, "Å²": 10.7}, "BEB_rate_coefficient_for_Maxwellian_electrons_m³_per_s": {"kT = 2 eV": 1.3e-15, "kT = 3 eV": 6.7e-15, "kT = 5 eV": 2.9e-14, "kT = 10 eV": 1.1e-13}, "agreement": "Its first level, at 7.54 eV, is 1% above ωB97M-V's vertical ionisation energy. Its peak is 5% above that on Hartree–Fock's levels, and its rate at kT = 3 eV is within 1% of theirs."}, "in_ωB97M-V": {"dipole_moment_D": 2.23, "mean_polarisability_Å³": 12.9}, "atoms_in_ωB97X-D3(BJ)_Å": "Al 0.000 0.000 0.000; H -1.401 -0.910 0.106; As -1.301 0.648 2.391; H -2.675 1.211 2.130; H -0.951 1.598 3.514; H -1.752 -0.487 3.274", "run_times": ["ωB97X-D3(BJ) relaxations of a neutral species, with its vibrations, and its single points in four functionals and with spin–orbit coupling, and its ions at that structure, its Hartree–Fock orbitals and its dipole in small fields, in PySCF (6 atoms): 254 s on 4 vCPUs (AMD EPYC).", "ωB97X-D3(BJ) single points of a neutral and its cation, with the neutral's Hartree–Fock orbitals and G0W0 levels, in PySCF (6 atoms): 49 s on 4 vCPUs (Intel Xeon)."]}